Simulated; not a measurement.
{"subject": "Diffusion of one Cl adatom on monolayer 1T-HfSe₂", "series": ["Adatoms on monolayer 1T-HfSe₂, in which the adatom changes", "Cl adatoms on free-standing monolayers, in which the monolayer changes"], "substrate": "The cell has Hf₁₆Se₃₂ and one adatom, in 15.02 × 15.02 Å at 60°, and is 18.6 Å high. The sheet is free-standing, with no atom held, and its unstrained r²SCAN+rVV10 lattice constant is 3.755 Å. The clean slab was relaxed in each semilocal method, also from one random shake, which found nothing lower by over 0.02 eV.", "method": {"r²SCAN+rVV10": "Plane-wave PAW in the DFT code, with a cutoff of 450 eV (the middle of a smooth one), 2 × 2 k-points centred on Γ, Gaussian smearing of 0.01 eV extrapolated to zero, and a dipole correction. Spin is collinear, with a free moment. Each site and saddle is converged to 0.03 eV/Å on DFT's own forces, and each saddle's DFT curvature along its path is negative or nearly zero, unless a doubt says otherwise. Forces had an SCF tolerance of 1e-6 eV an atom, which is looser than the default. Each energy had the default, and the program's search for lower electronic states.", "rev-vdW-DF2": "Converged in the same way at its own lattice constant (-0.1%), with a cutoff of 420 eV. Its points began at r²SCAN+rVV10's, and it had no search of its own for other sites or paths.", "PBEsol": "Converged in the same way at its own lattice constant (-1.2%), with a cutoff of 420 eV. Its points began at r²SCAN+rVV10's, and it had no search of its own for other sites or paths.", "HSE06+D3(BJ)": "Single points on r²SCAN+rVV10's structures, at 420 eV, with the search for lower electronic states. D3 has its published weights, under which its coefficients can jump along a path, so the barriers are HSE06's without it. Only each route's highest saddle was repeated.", "search": "The learned potential PET-MAD-S v1.6.0 and then PET-OMat-S v1.0.0, corrected to this case's 21 r²SCAN+rVV10 points, proposed the structures. From 8 unlike places it found 3 sites and traced 3 paths between sites. Exchange with the surface's atoms isn't covered. Every energy here is DFT's, but which sites a saddle joins, and the stability of each point in other directions, rest on that corrected potential.", "left_out": "The energies have no zero-point or thermal part, and no spin–orbit coupling. The cell is neutral, and the surface has no defects but those named."}, "known_errors": ["Against 87 measured barriers on flat faces, mostly of metals, r²SCAN+rVV10's median error is 26% (0.08 eV), more often too high than too low, which misses our mark of 20%. Between cases that share an adatom or a substrate and differ by over 0.1 eV, it has the right order in 169 of 186 pairs, with a mean error of 47% of the mean difference. The measurements have errors too, and those of different laboratories sometimes differ severalfold. Only 9 of them aren't on metals (Ge(001), Si(001), TiO2(110), graphene), and there the median error is 31% (0.09 eV), or 26% in PBEsol.", "Against 26 measured adsorption energies of metal atoms, nearly all on metals, r²SCAN+rVV10's median error is 26% (0.53 eV; always guessing the measured median gives 15%), and it binds too strongly in 21. That misses our mark of 10%.", "A harder search from other starts, begun on another potential, was made for 10 random cases of this sort. It changed 1 of 8 barriers by over 0.03 eV (+0.03 eV), and 1 more had a value in only one of the searches. Rearranged structures are only met by chance, and it met one over 0.1 eV below the usual search's lowest in none of those cases. In one its lowest site was 0.4 eV (15%) higher.", "In 5 random cases on sheets, a wider cell changed barriers by a mean of 0.01 eV (2% of their mean size) and at most 0.02 eV, and adsorption energies by a mean of 0.03 eV (1% of their mean size) and at most 0.08 eV. In 1 case the larger cell gave no barrier."], "meanings": "An adsorption energy is from the clean slab and the free atom, and is negative where the atom binds. A barrier for hopping is the highest saddle on the lowest route that was found from the adatom's lowest site to a copy of it, less that site's energy. A structure counts as rearranged, and not as a site, if an atom of the slab has left its place, or if the adatom lies over 2 Å below where it would touch the slab from above (by covalent radii).", "doubts": ["Some of these results are doubtful; see the notes after them."], "energies_eV": {"barrier for hopping, in the easiest direction": {"r²SCAN+rVV10": 0.551, "rev-vdW-DF2": 0.705, "PBEsol": 0.779, "HSE06": 0.406}, "adsorption energy": {"r²SCAN+rVV10": -1.199, "rev-vdW-DF2": -1.541, "PBEsol": -1.722, "HSE06+D3(BJ)": -1.027}}, "agreement_between_methods": ["The barrier for hopping spans 0.373 eV among these 4 methods, or 61% of their mean size.", "The adsorption energy spans 0.695 eV among these 4 methods, or 51% of their mean size.", "They agree on the sign of each energy that more than one of them gives."], "rates_per_second": {"about": "At 25, 100, 250 and 400 °C, for crossing one copy of that saddle from the site that its barrier counts from, by transition-state theory with no tunnelling or recrossing. The prefactors haven't been checked against measurements, and an error of 0.1 eV in a barrier changes a rate 49-fold at 25 °C and 5.6-fold at 400 °C.", "hopping, in the easiest direction": {"prefactor": "6.2e12, 7.8e12, 1.1e13, 1.4e13 (assumed to be kT/h, so these rates may be tenfold off or more)", "r²SCAN+rVV10": "3.0e3, 2.8e5, 5.4e7, 1.1e9", "rev-vdW-DF2": "7.5e0, 2.3e3, 1.8e6, 7.4e7", "PBEsol": "4.2e-1, 2.3e2, 3.4e5, 2.1e7", "HSE06": "8.5e5, 2.6e7, 1.3e9, 1.3e10", "fastest_over_slowest": "2.0e6, 1.1e5, 3.9e3, 6.2e2"}}, "routes_in_r²SCAN+rVV10": {"barrier for hopping, in the easiest direction": "Routes of this height span the whole plane. On the corrected potential one of them has 2 moves, of 2.2 and 2.2 Å, and advances by (-3.8, 0.0) Å."}, "sites_and_saddles_in_r²SCAN+rVV10": {"lowest site": {"nearest_neighbours_A": "1 Hf at 2.44", "height_over_the_clean_slab's_outermost_atom_A": 1.86, "most_displaced_atom_of_the_slab": "Hf, by 0.98 Å, with its neighbours 1 Cl at 2.44, 3 Se at 2.68, 3 Se at 2.92 Å", "adatom's_Bader_charge_e": -0.6, "adatom's_Hirshfeld_moment_muB": 0.0, "atoms_around_the_adatom_A": "Cl 0.00 0.00 0.00; Hf 0.00 0.00 -2.44; Se -2.23 1.29 -1.69; Se 2.23 1.29 -1.69; Se 0.00 -2.58 -1.69; Se -3.81 -2.20 -1.86; Se 0.00 4.40 -1.86; Se 3.81 -2.20 -1.86"}, "saddle of the hop": {"energy_over_the_lowest_site_eV": 0.551, "place": "0.3 Å from a bond's middle", "nearest_neighbours_A": "1 Se at 2.55, 1 Hf at 3.25", "height_over_the_clean_slab's_outermost_atom_A": 2.0, "most_displaced_atom_of_the_slab": "Hf, by 0.40 Å", "adatom's_Bader_charge_e": -0.39, "adatom's_Hirshfeld_moment_muB": 0.44, "cell's_moment_muB": 1.0, "highest_filled_and_lowest_empty_level_at_the_sampled_k_points_from_the_vacuum_eV": {"r²SCAN+rVV10": [-6.09, -5.61], "HSE06+D3(BJ)": [-6.29, -5.36]}, "adatom's_rough_share_of_the_motion_along_the_path": 0.44, "atoms_around_the_adatom_A": "Cl 0.00 0.00 0.00; Se -1.40 0.81 -1.97; Hf 0.67 -0.39 -3.15; Se 2.68 0.76 -1.92; Se 0.68 -2.70 -1.92; Se 0.66 3.97 -2.00; Se -3.11 -2.56 -2.00"}, "other site 1": {"energy_over_the_lowest_site_eV": 0.312, "place": "the site above Se", "nearest_neighbours_A": "1 Se at 2.45", "height_over_the_clean_slab's_outermost_atom_A": 2.37, "most_displaced_atom_of_the_slab": "Se, by 0.08 Å", "adatom's_Bader_charge_e": -0.36, "adatom's_Hirshfeld_moment_muB": 0.41, "cell's_moment_muB": 1.0, "highest_filled_and_lowest_empty_level_at_the_sampled_k_points_from_the_vacuum_eV": {"r²SCAN+rVV10": [-6.17, -5.54]}, "atoms_around_the_adatom_A": "Cl 0.00 0.00 0.00; Se -0.05 0.00 -2.45; Se 3.69 -0.01 -2.37; Se 1.81 3.24 -2.37; Se 1.82 -3.24 -2.37; Se -1.92 3.24 -2.37; Se -1.93 -3.24 -2.37; Se -3.79 -0.01 -2.37"}}, "clean_surface": {"band_edges_on_a_Γ_centred_3x3_mesh_from_the_vacuum_eV": {"r²SCAN+rVV10": [-5.9, -4.94], "HSE06+D3(BJ)": [-6.1, -4.78]}, "the_same_at_the_k_points_of_the_adatom's_runs,_which_can_miss_the_edges": {"r²SCAN+rVV10": [-5.9, -4.95], "HSE06+D3(BJ)": [-6.1, -4.78]}}, "free_atom": {"moment_muB": {"r²SCAN+rVV10": 1.0, "rev-vdW-DF2": 1.0, "PBEsol": 1.0, "HSE06+D3(BJ)": 1.0}}, "notes_on_the_results": {"doubts": ["In r²SCAN+rVV10 the lowest site has partly filled or nearly touching levels, so the energy and moment there may depend on the cell and the k-mesh, and no polaron was sought.", "For the lowest site, the program warned in HSE06+D3(BJ) of excitonic instability.", "In HSE06+D3(BJ) the lowest site has partly filled or nearly touching levels, so the energy and moment there may depend on the cell and the k-mesh, and no polaron was sought."]}, "run_times": ["r²SCAN+rVV10 scan of a sheet's lattice constant in the DFT code (3 atoms): 20 s on 8 vCPUs (AMD EPYC).", "r²SCAN+rVV10 relaxation of a clean slab (48 atoms): 264 s on 16 vCPUs (AMD EPYC).", "search for sites and paths on the learned potential PET-MAD-S v1.6.0 (49 atoms): 48 s on 8 vCPUs (Intel Xeon).", "r²SCAN+rVV10 single points that steer the search in the DFT code, 5 runs (49 atoms): 9 to 17 s each on one H100.", "search for sites and paths on the learned potential PET-OMat-S v1.0.0, corrected to the DFT points so far, 4 runs (49 atoms): 76 to 319 s each on 8 vCPUs (AMD EPYC).", "r²SCAN+rVV10 points that settle a minimum, and its search for lower states, in the DFT code, 3 runs (49 atoms): 26 to 37 s each on one H100.", "r²SCAN+rVV10 points that settle a saddle, and its search for lower states, in the DFT code (49 atoms): 58 s on one H100.", "r²SCAN+rVV10 single point of a clean slab, with the search for lower states, in the DFT code (48 atoms): 236 s on 16 vCPUs (AMD EPYC).", "r²SCAN+rVV10 states of a free atom in the DFT code (1 atoms): 175 s on 8 vCPUs (AMD EPYC).", "r²SCAN+rVV10 single point of a clean slab, for its band edges, in the DFT code (48 atoms): 9 s on one H200.", "rev-vdW-DF2 scan of a sheet's lattice constant in the DFT code (3 atoms): 25 s on 8 vCPUs (AMD EPYC).", "rev-vdW-DF2 relaxation of a clean slab, 2 runs (48 atoms): 17 to 152 s each on 16 vCPUs (AMD EPYC).", "rev-vdW-DF2 single point of a clean slab, with the search for lower states, in the DFT code (48 atoms): 123 s on 16 vCPUs (AMD EPYC).", "rev-vdW-DF2 states of a free atom in the DFT code (1 atoms): 169 s on 8 vCPUs (AMD EPYC 9755).", "rev-vdW-DF2 points that settle a saddle, and its search for lower states, in the DFT code (49 atoms): 50 s on one H100.", "rev-vdW-DF2 points that settle a minimum, and its search for lower states, in the DFT code (49 atoms): 28 s on one H100.", "PBEsol scan of a sheet's lattice constant in the DFT code (3 atoms): 18 s on 8 vCPUs (AMD EPYC).", "PBEsol relaxation of a clean slab, 2 runs (48 atoms): 10 to 121 s each on 16 vCPUs (AMD EPYC).", "PBEsol single point of a clean slab, with the search for lower states, in the DFT code (48 atoms): 105 s on 16 vCPUs (AMD EPYC).", "PBEsol states of a free atom in the DFT code (1 atoms): 29 s on 8 vCPUs (AMD EPYC).", "PBEsol points that settle a saddle, and its search for lower states, in the DFT code (49 atoms): 36 s on one H100.", "PBEsol points that settle a minimum, and its search for lower states, in the DFT code (49 atoms): 30 s on one H100.", "HSE06+D3(BJ) single point of a clean slab, with the search for lower states, in the DFT code (48 atoms): 45 s on one H200.", "HSE06+D3(BJ) states of a free atom in the DFT code (1 atoms): 88 s on 8 vCPUs (AMD EPYC 9755).", "HSE06+D3(BJ) single point of a clean slab, for its band edges, in the DFT code (48 atoms): 15 s on one H200.", "HSE06+D3(BJ) single points, with the search for lower states, in the DFT code (49 atoms): 85 s on one H100."]}